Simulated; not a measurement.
{"formula": "Mn3Nb6O11", "space_group": "P-3m1", "property": "orbital make-up of the electronic states", "method": {"name": "r²SCAN+U (U = 1.7 eV on Mn), with Löwdin's projections of the states", "program": "our DFT code", "known_error": "In our tests on eleven compounds of Cr to Ni, VASP's U, which acts on other orbitals than our DFT code's, gave the d states 1 to 9 points more of the valence edge, in one made the lowest empty state another band's, and moved the d states' centre up by up to 0.4 eV and the anion's p down by up to 0.6 in the five where those were compared, while another choice of orbitals often changes a share by 10 to 60% of itself."}, "notes": ["Our DFT code projects the states on free atoms' orbitals, made orthogonal by Löwdin's method, and our own script averages over energy, so counts and shares are approximate.", "A shell's centre is the mean energy of the middle 80% of its filled states, over all its element's atoms, and its marks are the means around their 10% and 90% points. Its count includes its share of the bonds, so a formally empty shell has one too.", "What a shell has below the lowest energy that is counted, as in the 2s bands of N, O and F, is left out, so its count can be short.", "Energies are from the valence-band top, and states are counted down to −12 eV. A shell may have gaps between its marks, so its centre is a mean and needn't be a level. Weight in a distant band can pull a mark far out, and the centre too.", "The U lowers the filled states of the shell that it acts on and raises the empty ones, so these figures depend on its size.", "The shares of the highest filled and the lowest empty state are means over any states that are degenerate with them. Those within 0.3 eV can differ, since a flatter band nearby can outweigh that state.", "The rest of the states lies in shells that aren't named, such as most elements' outer s, or in no orbital, as between the atoms. Most metals' empty p shells aren't projected on, so their neighbours' counts and shares take in part of that weight.", "The remaining notes are on the crystal's structure and ground state.", "In our tests on oxides of divalent Mn or Ni, the gap in r²SCAN with a U was mostly too narrow, by up to 1.8 eV.", "r²SCAN+U can choose the wrong magnetic order, or give one to a crystal that really has none."], "caution": "The crystal's structure or ground state is in some doubt; see the notes after the results.", "values": {"filled_shells": {"Mn 3d": {"electrons_per_atom": 5.2, "centre_eV": -3.89, "lower_mark_eV": -6.5, "upper_mark_eV": -2.0}, "Nb 4d": {"electrons_per_atom": 3.3, "centre_eV": -3.18, "lower_mark_eV": -7.2, "upper_mark_eV": -0.4}, "O 2p": {"electrons_per_atom": 5.0, "centre_eV": -5.47, "lower_mark_eV": -7.2, "upper_mark_eV": -3.1}}, "shares_within_0.3_eV_of_the_valence_band_top_percent": {"Nb 4d": 71, "O 2p": 21, "Mn 3d": 2, "the rest": 6}, "shares_within_0.3_eV_of_the_conduction_band_bottom_percent": {"Nb 4d": 70, "O 2p": 20, "Mn 3d": 3, "the rest": 6}, "shares_of_the_highest_filled_state_percent": {"Nb 4d": 68, "O 2p": 25, "Mn 3d": 1, "the rest": 6}, "shares_of_the_lowest_empty_state_percent": {"Nb 4d": 72, "O 2p": 16, "Mn 3d": 3, "the rest": 8}}, "structure": {"cell": {"a": 6.086, "c": 7.646}, "sites": [["Mn", "1a", 0, 0, 0], ["Mn", "2d", "1/3", "2/3", 0.0697], ["Nb", "6i", 0.1543, 0.8457, 0.6486], ["O", "2d", "1/3", "2/3", 0.8029], ["O", "3f", 0.5, 0, 0.5], ["O", "6i", 0.1566, 0.8434, 0.1841]], "relaxed_in": "r²SCAN+U (U = 1.7 eV on Mn)", "starting_structure": "a calculated one from the Materials Project"}, "ground_state": {"method": "r²SCAN+U", "program": "our DFT code", "energy_above_hull_meV_per_atom": 0, "magnetic_order": "antiferromagnetic", "kind_of_order_is_decided_in_this_method": false}, "notes_on_the_results": {"notes": ["The remaining notes are on the crystal's structure and ground state.", "The lowest calculated mixture of competing phases rests on the fitted energy of Mn, with which that metal's compounds are usually off by 0.1 eV for each of its atoms, and seldom by over 0.3. Alloys and other metal-rich compounds of Mn are left out in r²SCAN+U, and one of them might lower the mixture.", "The magnetic order is undecided, since the lowest states are too close to rank with confidence.", "The gap depends on the order: in r²SCAN+U and on the same k-points, another state, with a net moment of 5.0 μB per formula unit, has a gap that is 0.11 eV narrower."]}, "run_times": {"this_property": ["Our DFT code, r²SCAN+U single point with density of states (40 atoms, 108 k-points, 484-point k-mesh for the density of states, spin-polarised): 67 s on 16 vCPUs (AMD EPYC)."]}}